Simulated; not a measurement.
{"formula": "InAlS3", "space_group": "Cmc2_1", "property": "Seebeck coefficient against doping and temperature", "of": {"carriers": "electrons"}, "method": {"name": "Boltzmann equation at a constant relaxation time, on HSE06's bands with spin–orbit coupling, as our own script fitted them to its levels and r²SCAN's", "program": "The DFT code and BoltzTraP2 26.3.1", "known_error": "In our only tests with gaps over 1 eV in r²SCAN, on three oxides and TiCoSb, whose gaps reach 2.2 eV, it fell short of all 14 measured coefficients, typically by a third. Our checks add no k-points between the lines that a note describes, so a value can occasionally be off by several times what they show, above all where many bands cross near an edge, as in a supercell."}, "notes": ["Each mass is that of one parabolic band with as many electrons and the same conductivity or Seebeck coefficient.", "The values without an axis are for grains of all orientations side by side.", "While one sign of carrier conducts, the coefficient depends on how the relaxation time changes with energy, and not on its length. The second set of values has scattering in proportion to the density of states, which in doped crystals missed measurements by more, nearly always falling short, and sometimes had the wrong sign.", "Doping only moves the Fermi level in the static crystal's bands, which is crude at 10²¹ per cm³. Phonon drag and polarons are left out, and whether the crystal can be so doped or so heated isn't calculated.", "The remaining notes are on the crystal's structure and ground state.", "The gap in r²SCAN+rVV10 is typically 20 to 30% too narrow, by our tests."], "caution": "Some of these results are doubtful; see the notes after them.", "values": {"net_doping_per_cm3": [1e+18, 1e+19, 1e+20, 1e+21], "seebeck_coefficient_microvolt_per_K": {"300 K": [-477, -283, -117, -36], "600 K": [-579, -382, -197, -76], "900 K": [-646, -448, -258, -116]}, "seebeck_coefficient_with_scattering_by_density_of_states_microvolt_per_K": {"300 K": [-422, -228, -63, -11], "600 K": [-509, -312, -128, -25], "900 K": [-567, -370, -179, -48]}, "seebeck_coefficient_by_axis_microvolt_per_K": {"a": {"300 K": [-482, -288, -123, -27], "600 K": [-584, -387, -202, -62], "900 K": [-644, -447, -255, -100]}, "b": {"300 K": [-478, -284, -118, -28], "600 K": [-574, -377, -190, -57], "900 K": [-631, -433, -241, -85]}, "c": {"300 K": [-472, -277, -109, -53], "600 K": [-574, -377, -195, -104], "900 K": [-656, -459, -272, -146]}}, "conductivity_over_relaxation_time_1e18_per_ohm_m_s": {"300 K": [0.05, 0.5, 4.6, 26], "600 K": [0.042, 0.42, 3.9, 26], "900 K": [0.036, 0.35, 3.4, 25]}, "conductivity_over_relaxation_time_by_axis_1e18_per_ohm_m_s": {"a": {"300 K": [0.063, 0.63, 6.0, 38], "600 K": [0.056, 0.56, 5.3, 35], "900 K": [0.048, 0.47, 4.5, 33]}, "b": {"300 K": [0.031, 0.31, 2.9, 14], "600 K": [0.026, 0.26, 2.4, 14], "900 K": [0.021, 0.21, 2.0, 13]}, "c": {"300 K": [0.057, 0.56, 4.9, 27], "600 K": [0.045, 0.45, 4.1, 29], "900 K": [0.038, 0.38, 3.6, 31]}}, "fermi_level_above_the_conduction_band_bottom_eV": {"300 K": [-0.08, -0.02, 0.08, 0.28], "600 K": [-0.22, -0.1, 0.04, 0.27], "900 K": [-0.39, -0.21, -0.02, 0.25]}, "conductivity_mass_in_electron_masses": {"300 K": [0.56, 0.56, 0.61, 1.1], "600 K": [0.66, 0.67, 0.72, 1.1], "900 K": [0.79, 0.8, 0.83, 1.1]}, "seebeck_mass_in_electron_masses": {"300 K": [0.88, 0.89, 0.94, 1.2], "600 K": [0.97, 0.97, 1.0, 1.3], "900 K": [1.1, 1.1, 1.1, 1.4]}, "highest_power_factor_over_relaxation_time_1e10_W_per_m_K2_s": {"300 K": 6.3, "600 K": 17, "900 K": 34}, "doping_at_that_power_factor_per_cm3": {"300 K": 9e+19, "600 K": 2e+20, "900 K": 1e+21}, "seebeck_coefficient_at_that_power_factor_microvolt_per_K": {"300 K": -126, "600 K": -143, "900 K": -116}, "gap_of_these_bands_eV": 3.0}, "structure": {"cell": {"a": 3.756, "b": 18.111, "c": 6.151}, "sites": [["In", "4a", 0, 0.1163, 0], ["Al", "4a", 0, 0.3294, 0.0484], ["S", "4a", 0, 0.1085, 0.3883], ["S", "4a", 0, 0.2328, 0.7684], ["S", "4a", 0, 0.4346, 0.2968]], "relaxed_in": "r²SCAN+rVV10", "starting_structure": "a calculated one from the Alexandria database"}, "ground_state": {"method": "r²SCAN+rVV10", "program": "dft", "energy_above_hull_meV_per_atom": 77, "magnetic_order": "none"}, "notes_on_the_results": {"notes": ["The bands are r²SCAN's, corrected by a fit to HSE06's own levels at 46 k-points. Near the edges the fit misses a point that is left out of it by about 6 meV, on average.", "The bands have a gap of 3.00 eV, against a gap of 2.44 eV in r²SCAN with spin–orbit coupling.", "Within 0.3 eV of their bottom, the conduction bands have minima at a point near k = (0, 1, 0.2) (2 valleys), at Γ (one valley, 0.09 eV higher) and at a point near k = (0.25, 1, 0) (2 valleys, 0.24 eV higher). Here k is in the reciprocal axes of the conventional cell. Valleys with a barrier of under 15 meV between them count as one. Where two bands cross, the interpolation can make the crossing look like a valley.", "The sums count the calculated bands' states within 1.2 eV of the band edges, with BoltzTraP2's limit on the Fermi function's argument (fd._FD_XMAX) set to 60. For the second set, our script finds the mean squared velocity at each energy in bins of 0.005 meV, on up to eight randomly shifted k-meshes.", "BoltzTraP2 interpolated the bands from 492 k-points that symmetry leaves distinct, and misses further points near the edges by about 1 meV. The crystal's lattice planes lie up to 9.1 Å apart, so each k-point near a band edge was put on a line of 16 across the zone, at right angles to those planes. As a check, the sums were repeated with lines of half as many, and with a Fourier series that is smoother from one line to the next, each time with other random shifts. That changes the given tables of Seebeck coefficients and conductivities by 1% or less, with a coefficient's size taken as at least 86 μV/K and at most 500.", "The highest power factor is sought among the dopings of 10¹⁷ to 10²¹ per cm³ that give the coefficient the carriers' own sign, and leave the Fermi level within 0.5 eV of the gap. At 900 K it is still rising at one of those limits.", "The remaining notes are on the crystal's structure and ground state.", "Another structure of this formula, one from the Materials Project in space group P6_1, lies 73 meV per atom below the crystal."]}, "run_times": {"this_property": ["r²SCAN single point, 2 runs (10 atoms): 7 s (48 k-points) and 17 s (200 k-points) on 4 vCPUs (AMD EPYC).", "r²SCAN single point with band energies, 3 runs (10 atoms, 48 k-points): from 11 s (bands at 14 k-points) to 21 s (bands at 63 k-points) on 4 vCPUs (AMD EPYC), summing to 51 s.", "r²SCAN+SOC single point with band energies, 4 runs (10 atoms, 48 k-points): from 9 s (bands at 42 k-points) to 65 s (bands at 132 k-points) on 16 vCPUs, summing to 1.7 min.", "r²SCAN+SOC single point with band energies (10 atoms, 48 k-points, bands at 5 k-points): 36 s on 4 vCPUs (Intel Xeon).", "Gaussian-process model of a hybrid's correction to the bands, 3 runs: 2 to 3 s each on 4 vCPUs (AMD EPYC), summing to 7 s.", "HSE06+SOC single point with band energies, 2 runs (10 atoms, 36 k-points, light settings): 2.1 min (bands at 15 k-points) and 3.0 min (bands at 19 k-points) on 16 vCPUs (Intel Xeon).", "r²SCAN+SOC single point with band energies, 2 runs (10 atoms, 48 k-points): 36 s (bands at 160 k-points) and 44 s (bands at 161 k-points) on 16 vCPUs (Intel Xeon).", "BoltzTraP2, band interpolation and Boltzmann transport, 3 runs (10 atoms, 22 bands): from 28 s to 36 s (both of those: 492 irreducible k-points) on 4 vCPUs (AMD EPYC), summing to 96 s.", "BoltzTraP2, band interpolation and search for valleys (10 atoms, 22 bands, 177 irreducible k-points): 4 s on 4 vCPUs (AMD EPYC).", "Together these used 2.4 vCPU-hours."]}}